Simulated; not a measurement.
{"formula": "EuIr4In2Ge4", "space_group": "I-42m", "property": "band gap and magnetic moments under pressure", "method": {"name": "r²SCAN, from cells of slightly less and more volume with the shape and atoms relaxed, at 0 K", "program": "dft", "known_error": "In our tests of r²SCAN on nine mostly stiff crystals without moments, the gap's dE/d ln V was on average 1.0 eV from the measured one and its dE/dP 7 meV per GPa, though a soft crystal's error per GPa can be many times that, and those tests say nothing of a magnet's slopes."}, "notes": ["The remaining notes are on the crystal's structure and ground state.", "r²SCAN puts Eu's filled 4f levels too high, which narrows the gap of a compound of divalent Eu or closes it, and its volume can be 5% too small.", "In an intermetallic compound, boride, carbide or silicide of a transition metal, the gap in r²SCAN can be too wide as well as too narrow.", "r²SCAN can choose the wrong magnetic order, or give one to a crystal that really has none."], "caution": "Some of these results are doubtful; see the notes after them.", "values": {"gap_slope_with_pressure_meV_per_GPa": 3.0, "gap_slope_with_log_volume_eV": -0.45, "least_direct_gap_slope_with_log_volume_eV": -0.06, "log_moment_slope_with_log_volume": 0.04, "hydrostatic_bulk_modulus_GPa": 148}, "structure": {"cell": {"a": 6.941, "c": 8.714}, "sites": [["Eu", "2a", 0, 0, 0], ["Ir", "8i", 0.1592, 0.1592, 0.3978], ["In", "4c", 0, 0.5, 0], ["Ge", "8i", 0.1817, 0.1817, 0.694]], "relaxed_in": "r²SCAN", "starting_structure": "a calculated one from the Materials Project"}, "ground_state": {"method": "r²SCAN", "program": "dft", "energy_above_hull_meV_per_atom": 0, "band_gap_eV": 0.09, "band_gap_with_spin_orbit_eV": 0.0, "magnetic_order": "antiferromagnetic"}, "notes_on_the_results": {"notes": ["With 1% less and more volume (steps of 0.01 in ln V), and the shape and atoms relaxed, in the same magnetic order, the pressure changes by +1.52 and −1.45 GPa, which is a bulk modulus of 148 GPa. Each 1% of volume changes a by 0.36% and c by 0.28%.", "The r²SCAN gap changes by +4 meV when squeezed and by −5 meV when stretched, so dE/d ln V is −0.45 eV and dE/dP is 3.0 meV per GPa.", "The least direct gap changes by +1 meV when squeezed and by −1 meV when stretched, so its dE/d ln V is −0.06 eV and its dE/dP is 0.4 meV per GPa.", "The integral of the spin density's size, which is 0.65 μB per atom, changes by −0.04% when squeezed and by +0.04% when stretched, so d ln m/d ln V is 0.04.", "A slope of under 1 eV in the volume is within the method's error, so even its sign is unsure.", "Spin–orbit coupling closes the gap in r²SCAN, so these values, which leave it out, may be far off."]}, "run_times": {"this_property": ["r²SCAN relaxation in a fixed cell, 5 runs (22 atoms, 200 k-points, spin-polarised): from 53 s (1 step) to 1.9 min (4 steps) on 16 vCPUs (AMD EPYC), summing to 6.6 min.", "r²SCAN single point with band energies, 3 runs (22 atoms, 200 k-points, bands at 43 k-points, spin-polarised): 64 to 67 s each on 16 vCPUs (AMD EPYC), summing to 3.3 min.", "Together these used 2.6 vCPU-hours."]}}